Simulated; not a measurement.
{"formula": "Gd3GaO6", "space_group": "Cmc2_1", "property": "altermagnetism and spin splitting", "method": {"name": "r²SCAN", "program": "dft", "known_error": "Its classing of a given order agreed with a second analysis for all 137 antiferromagnets in our tests, and r²SCAN overstated the largest splitting by 40% in the one metal that we set against photoemission (Yang et al., arXiv:2405.12575)."}, "notes": ["These values belong to the calculated collinear order, which may well not be the real one, and another order would have others.", "A mean splitting is over a k-mesh with points where symmetry allows no splitting, which in our tests made it typically 5% too low, and can hide most of a small one.", "The search can miss an order that alternates from cell to cell, which would be no altermagnet. In our tests on 166 altermagnets that such a search had put below all other sorts of order, a missed one cut that lead by over 25% in a quarter of them, and lay below the altermagnet in two.", "The remaining notes are on the crystal's structure and ground state.", "The gap in r²SCAN is typically 20 to 30% too narrow, by our tests.", "r²SCAN can choose the wrong magnetic order, or give one to a crystal that really has none."], "caution": "The crystal's structure or ground state is in some doubt; see the notes after the results.", "values": {"is_altermagnet": true, "largest_spin_moment_within_a_sphere_μB": 6.86, "wave_type": "d", "mean_splitting_in_the_top_1_eV_of_filled_states_eV": 0.016, "mean_splitting_in_the_bottom_1_eV_of_empty_states_eV": 0.005, "largest_splitting_in_those_filled_states_eV": 0.159, "is_clearly_below_other_sorts_of_order": false, "best_other_order_less_best_altermagnet_meV_per_magnetic_atom": 0.1}, "structure": {"cell": {"a": 8.984, "b": 11.264, "c": 5.477}, "sites": [["Gd", "4a", 0, 0.1032, 0], ["Gd", "8b", 0.193, 0.3944, 0.0452], ["Ga", "4a", 0, 0.3074, 0.5777], ["O", "4a", 0, 0.2846, 0.2456], ["O", "4a", 0, 0.4594, 0.7142], ["O", "8b", 0.1563, 0.2375, 0.7508], ["O", "8b", 0.16, 0.0152, 0.2741]], "relaxed_in": "r²SCAN", "starting_structure": "a measured one from the Crystallography Open Database"}, "ground_state": {"method": "r²SCAN", "program": "dft", "energy_above_hull_meV_per_atom": 0, "magnetic_order": "antiferromagnetic", "kind_of_order_is_decided_in_this_method": false}, "notes_on_the_results": {"notes": ["In the calculated order, spins are parallel out to 3.47 Å, and opposed in all of the Gd1–Gd1 pairs at 3.59 Å and in all of the Gd2–Gd2 pairs at 3.63 Å. An element's sites are numbered as they come in the structure. The real crystal's pattern can be another.", "It is an altermagnet, of d-wave type. No translation or inversion takes one spin's atoms to the other's, but a twofold screw rotation does. So the two spins' bands are split, with a sign that changes across two surfaces through Γ. Of the orders that were searched, the best that isn't an altermagnet lies within 0.5 meV per Gd of it, which is too close to rank.", "The splittings leave out spin–orbit coupling, and are between each band and the same band of the other spin at its k-point. The largest splitting found in the top 1 eV of the filled states is 0.16 eV, between −1.10 and −0.94 eV from the valence top, at a point near k = (0, 0.33, 0.25). Bands are paired in order of energy, which understates a splitting where they cross. Here k is in the reciprocal axes of the conventional cell.", "The remaining notes are on the crystal's structure and ground state.", "The magnetic order is undecided, since the lowest states are too close to rank with confidence."]}}